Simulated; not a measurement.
{"material": "amorphous Al₅₁Ba₂₇Si₁₆Hf₆ oxynitride with 36% N", "family": "amorphous high-κ oxides", "design": {"base": "Al", "second": "Ba", "second_percent": 27, "third": "Hf", "third_percent": 6, "fourth": "Si", "fourth_percent": 16, "nitrogen": 36}, "nominal_atomic_percent": {"Al": 22.67, "Ba": 12.0, "Hf": 2.67, "N": 20.0, "O": 35.56, "Si": 7.11}, "method": "One cell of this glass, which learned potentials quenched from the melt and DFT then relaxed. One cell's values scatter about the glass's. Springs kept the hot anions from pairing. So fast a quench leaves more disorder than a real glass has, and the composition may really crystallise or unmix. VASP then calculated the cells in r²SCAN+rVV10 at one k-point, without spin. A cell counts as relaxed if no force is over 0.15 eV/Å. A learned potential proposes how the ions follow a strain or a field, and directions in which it slides are pinned. That can leave one cell's modulus a fifth too high. The moduli are Voigt's averages, an upper bound. Neighbours are counted within 1.32 times the cation's usual distance to its three nearest anions, and their means are over the cations. The mean bond length averages each kind of bond's median. The formation energy is from the elements' crystals and molecules, whose runs had their own cutoff and k-meshes, with no correction. The electrons' responses are plain r²SCAN's. The spectrum is of independent electrons on a finer mesh, with the empty bands raised by HSE06's shift. Tauc's line is fitted where α is 30,000 to 200,000 per cm, and no gap is given where it ends well below the cells' lowest transitions. The index is at 633 nm, from ε∞ in a finite field, with that spectrum's dispersion.", "check_against_measurements": {"summary": "Against measurements on dense films and bulk glasses of oxides and oxynitrides, this method's mean error, and its root-mean-square error in a change, were: density 1% low and 5% (45 cases); Young's modulus 18% low and 21% (29 cases); index 1% high and 3% (34 cases); dielectric constant κ 3% low and 37% (76 cases); Tauc gap 13% low and 23% (31 cases, and 1 with no value). Over amorphous materials of all sorts, they were 1% high and 2% for 50 bond lengths, and 1% high and 13% for 53 coordination numbers. No formation energy or thermal conductivity was compared.", "properties": {"density": {"bar": "met", "least_change_taken_as_resolved": "12%"}, "Young's modulus": {"bar": "missed, with an error in a change of 21% (23% among films), against a bar of 11% and 64% for predicting no change", "least_change_taken_as_resolved": "26%"}, "refractive index": {"bar": "missed, with an error in a change of 4.1% among films, against a bar of 3.5% and 19% for predicting no change", "least_change_taken_as_resolved": "7%"}, "dielectric constant κ": {"bar": "missed, with an error in a change of 37% (45% among films), against a bar of 15% and 90% for predicting no change", "least_change_taken_as_resolved": "57%"}, "Tauc gap": {"bar": "missed, with an error in a change of 23%, against a bar of 9% and 39% for predicting no change", "least_change_taken_as_resolved": "26%"}, "mean bond length": {"bar": "missed, with an error in a change of 2.7% among films, against a bar of 2% and 22% for predicting no change", "least_change_taken_as_resolved": "4%"}, "mean coordination number": {"bar": "missed, with an error in a change of 13% (15% among films), against a bar of 10% and 69% for predicting no change", "least_change_taken_as_resolved": "17%"}}}, "atoms_in_the_cell": {"Al": 22, "Ba": 12, "Hf": 3, "N": 20, "O": 35, "Si": 7}, "density_g_per_cm3": 4.433, "youngs_modulus_gpa": 103.934, "mean_coordination": 5.273, "mean_bond_length_angstrom": 2.293, "formation_energy_ev_per_atom": -2.484, "bulk_modulus_gpa": 79.948, "shear_modulus_gpa": 40.494, "failures": [], "structure_from_the_learned_potential": {"cubic_cell_side_angstrom": 11.294, "positions_angstrom": {"Al": [[7.241, 1.665, 3.504], [1.093, 8.756, 11.256], [3.865, 1.683, 8.801], [11.026, 2.732, 0.703], [8.494, 10.611, 2.358], [10.328, 1.647, 3.865], [10.784, 7.519, 8.907], [8.843, 9.673, 7.346], [3.486, 3.98, 7.598], [9.093, 11.288, 10.6], [5.34, 5.762, 0.854], [4.635, 6.939, 3.054], [1.799, 8.9, 3.175], [3.966, 9.032, 5.113], [4.605, 10.096, 9.716], [6.441, 10.794, 6.012], [2.458, 0.004, 11.114], [7.028, 8.441, 4.66], [6.898, 0.044, 8.937], [1.951, 2.162, 1.949], [1.065, 5.081, 8.528], [11.263, 8.606, 6.192]], "Ba": [[9.011, 3.819, 9.65], [5.675, 1.891, 0.306], [5.467, 7.638, 7.397], [8.337, 4.563, 2.429], [2.916, 0.93, 5.178], [5.112, 10.192, 2.275], [6.331, 2.819, 6.273], [2.116, 5.723, 4.857], [7.657, 7.874, 10.364], [1.031, 5.741, 0.956], [8.682, 6.095, 6.635], [0.239, 0.547, 8.103]], "Hf": [[11.274, 11.087, 1.341], [5.663, 4.669, 9.352], [10.385, 7.604, 3.587]], "N": [[3.652, 3.55, 9.51], [0.335, 8.813, 1.798], [7.521, 9.263, 3.067], [4.411, 5.185, 2.359], [6.169, 7.189, 1.708], [7.416, 9.182, 6.245], [3.463, 8.591, 8.987], [8.754, 2.573, 3.999], [5.261, 7.835, 4.536], [10.043, 11.066, 3.263], [9.323, 10.046, 0.677], [10.845, 7.813, 10.698], [9.141, 7.413, 1.662], [1.557, 3.133, 0.476], [2.394, 1.29, 9.793], [0.284, 0.964, 5.078], [0.852, 10.45, 10.855], [10.255, 10.115, 6.298], [0.483, 9.118, 4.463], [4.094, 10.582, 0.05]], "O": [[7.362, 0.645, 2.056], [6.343, 4.566, 0.062], [2.93, 8.136, 6.306], [0.111, 2.12, 2.374], [4.208, 3.919, 4.811], [6.27, 9.619, 9.267], [4.87, 5.042, 7.483], [6.645, 3.105, 8.872], [1.961, 0.445, 1.603], [0.019, 6.009, 3.243], [2.11, 6.182, 9.45], [5.088, 0.485, 9.055], [4.772, 10.239, 6.083], [10.759, 5.791, 8.462], [2.517, 7.774, 0.11], [3.079, 9.935, 3.858], [8.971, 10.624, 8.932], [0.816, 8.258, 7.806], [7.582, 0.843, 10.382], [3.823, 2.292, 7.157], [0.803, 3.529, 9.326], [6.017, 2.969, 3.005], [10.011, 4.094, 0.563], [4.597, 6.446, 10.533], [2.882, 7.493, 2.989], [10.294, 1.244, 11.285], [2.188, 10.481, 7.368], [1.963, 4.649, 7.107], [10.585, 7.097, 5.596], [8.09, 6.976, 3.981], [7.199, 5.905, 8.845], [6.353, 0.669, 4.667], [3.42, 2.557, 2.75], [9.323, 8.085, 8.114], [7.153, 0.488, 7.275]], "Si": [[10.131, 8.501, 0.81], [4.535, 3.714, 3.248], [2.125, 2.922, 10.173], [2.394, 8.938, 7.663], [10.904, 10.708, 4.798], [3.205, 7.232, 10.044], [7.634, 7.71, 2.411]]}}, "structure_relaxed_by_dft": {"cubic_cell_side_angstrom": 11.262, "positions_angstrom": {"Al": [[7.216, 1.692, 3.496], [1.089, 8.731, 11.231], [3.884, 1.683, 8.781], [11.004, 2.742, 0.662], [8.464, 10.591, 2.349], [10.278, 1.647, 3.855], [10.756, 7.483, 8.88], [8.824, 9.641, 7.323], [3.485, 3.971, 7.572], [9.058, 0.003, 10.57], [5.313, 5.731, 0.846], [4.605, 6.917, 3.034], [1.768, 8.866, 3.17], [3.939, 8.995, 5.1], [4.622, 10.056, 9.682], [6.414, 10.789, 5.988], [2.478, 11.239, 11.091], [6.996, 8.439, 4.64], [6.904, 0.059, 8.901], [1.934, 2.138, 1.954], [1.055, 5.047, 8.534], [11.226, 8.582, 6.188]], "Ba": [[8.984, 3.681, 9.567], [5.664, 1.891, 0.311], [5.478, 7.597, 7.361], [8.339, 4.572, 2.378], [2.927, 0.929, 5.186], [5.059, 10.262, 2.309], [6.323, 2.859, 6.241], [2.061, 5.71, 4.879], [7.651, 7.796, 10.32], [1.17, 5.719, 1.036], [8.681, 6.007, 6.605], [0.269, 0.543, 8.136]], "Hf": [[11.242, 11.094, 1.336], [5.656, 4.651, 9.331], [10.323, 7.581, 3.584]], "N": [[3.648, 3.546, 9.478], [0.324, 8.795, 1.795], [7.452, 9.261, 3.036], [4.332, 5.168, 2.324], [6.143, 7.129, 1.719], [7.399, 9.184, 6.216], [3.479, 8.556, 8.952], [8.722, 2.596, 4.017], [5.238, 7.809, 4.515], [10.013, 11.04, 3.259], [9.292, 10.037, 0.678], [10.814, 7.797, 10.669], [9.096, 7.408, 1.648], [1.571, 3.126, 0.485], [2.422, 1.271, 9.785], [0.289, 0.982, 5.053], [0.855, 10.429, 10.828], [10.24, 10.106, 6.299], [0.467, 9.086, 4.462], [4.103, 10.51, 0.055]], "O": [[7.367, 0.689, 2.045], [6.33, 4.534, 0.069], [2.921, 8.091, 6.29], [0.088, 2.09, 2.335], [4.191, 3.96, 4.812], [6.287, 9.593, 9.232], [4.866, 5.035, 7.464], [6.602, 3.06, 8.84], [1.977, 0.428, 1.597], [11.231, 5.967, 3.224], [2.1, 6.153, 9.439], [5.095, 0.482, 9.052], [4.753, 10.208, 6.055], [10.721, 5.756, 8.432], [2.522, 7.761, 0.111], [3.041, 9.9, 3.859], [8.916, 10.61, 8.902], [0.817, 8.231, 7.797], [7.577, 0.893, 10.342], [3.842, 2.288, 7.137], [0.794, 3.479, 9.304], [5.982, 2.986, 3.003], [9.969, 4.088, 0.516], [4.597, 6.413, 10.489], [2.841, 7.452, 2.989], [10.278, 1.25, 11.208], [2.187, 10.449, 7.342], [1.949, 4.623, 7.105], [10.558, 7.073, 5.585], [8.081, 6.989, 3.972], [7.212, 5.846, 8.794], [6.309, 0.687, 4.634], [3.384, 2.545, 2.787], [9.299, 8.054, 8.082], [7.106, 0.532, 7.237]], "Si": [[10.099, 8.486, 0.806], [4.495, 3.727, 3.243], [2.136, 2.9, 10.153], [2.397, 8.902, 7.646], [10.878, 10.686, 4.797], [3.205, 7.212, 10.01], [7.59, 7.707, 2.393]]}}, "run_times": ["melt and quench on the learned potential PET-MAD-S 1.6 (with VASP's single points, to correct its pressure), 6 runs (99 to 101 atoms): 6,414 to 12,144 s each on 4 vCPUs (AMD EPYC).", "r²SCAN+rVV10 relaxation in VASP, 6 runs (99 to 101 atoms): 313 to 875 s each on 16 vCPUs (AMD EPYC, Intel Xeon).", "r²SCAN response to a field in VASP, 4 runs (99 to 101 atoms): 806 to 2,356 s each on 16 vCPUs (AMD EPYC, Intel Xeon).", "r²SCAN+rVV10 force constants in VASP, 4 runs (99 to 101 atoms): 555 to 814 s each on 16 vCPUs (AMD EPYC).", "r²SCAN+rVV10 elastic constants in VASP, 6 runs (99 to 101 atoms): 643 to 1,382 s each on 16 vCPUs (AMD EPYC, Intel Xeon).", "HSE06 levels in VASP, 4 runs (99 to 101 atoms): 164 to 234 s each on 16 vCPUs (AMD EPYC).", "r²SCAN optical spectrum in VASP, 4 runs (99 to 101 atoms): 566 to 865 s each on 16 vCPUs (AMD EPYC, Intel Xeon)."]}